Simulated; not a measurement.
{"formula": "Y5Si3", "space_group": "P6_3/mcm", "property": "surface energy and work function", "of": {"face": "(0 0 0 1)", "termination": "half a plane of Y, with Y3Si3 at 1.60 Å beneath it as cut"}, "method": {"name": "r²SCAN on a slab", "program": "dft", "known_error": "In our r²SCAN tests, work functions were 0.2 eV too low on average and up to 0.7 (37 faces of 16 crystals), and five elements' mean surface energies within 21% of measurement; compounds' are untested."}, "notes": ["The surface stress is rough: in our test on one face of a metal, it went from 0.8 to 1.9 N/m with the mesh and the thickness.", "The cut leaves half of one plane on each side, and a face that ends in a whole plane can have very different values.", "The cut breaks 19.4 Y–Si (3.05 to 3.44 Å) and 12.9 Y–Y (3.20 to 3.64 Å) bonds per nm², for the two new faces together.", "The slab is bare and stoichiometric. A learned potential (PET-OMat) chose its cut and starting positions, from which r²SCAN relaxed it. A reconstruction may have been missed, and no other thickness was tried."], "caution": "The crystal's structure or ground state is in some doubt; see the notes after the results.", "values": {"surface_energy_J_per_m2": 1.21, "work_function_eV": 2.35, "tensile_surface_stress_averaged_over_directions_N_per_m": 0.0, "outer_atoms_move_out_from_slab_middle_A": {"Y": -0.16}}, "measured": ["Measured on Y5Si3 (P63/mcm): work function 3.5 eV."], "structure": {"cell": {"a": 8.455, "c": 6.401}, "sites": [["Y", "4d", "1/3", "2/3", 0], ["Y", "6g", 0.2435, 0, 0.25], ["Si", "6g", 0.6062, 0, 0.25]], "relaxed_in": "r²SCAN", "starting_structure": "a calculated one from the Materials Project", "slab": {"atoms": 32, "thickness_A": 12.8, "surface_cell": {"a": 8.45, "b": 8.45, "gamma": 120.0}}}, "ground_state": {"method": "r²SCAN", "program": "dft", "energy_above_hull_meV_per_atom": 0, "magnetic_order": "none"}, "notes_on_the_results": {"notes": ["Another cut of this face gives 1.22 J/m², as the mean of its two sides.", "The remaining notes are on the crystal's structure and ground state.", "Learned potentials relaxed some other structures of this formula and put them higher, and DFT didn't calculate them, so one may still be lower."]}, "run_times": {"this_property": ["The learned potential PET-OMat, first guess at the structure, which DFT may not use (16 atoms): 9 s on 4 vCPUs (Intel Xeon).", "The learned potential PET-OMat, screening and relaxations of candidate slabs, 3 runs (at most 112 atoms): from 69 s (1 face) to 5.2 min (12 faces) on 16 vCPUs (AMD EPYC), summing to 7.7 min.", "r²SCAN relaxation in a fixed cell, 5 runs (cell with vacuum): from 96 s (32 atoms, 25 k-points, 5 steps) to 18 min (48 atoms, 20 k-points, 7 steps) on 16 vCPUs, summing to 38 min.", "r²SCAN single point, 8 runs: from 11 s (16 atoms, 539 k-points) to 4.2 min (48 atoms, 42 k-points, cell with vacuum) on 16 vCPUs, summing to 12 min.", "Together these used 15 vCPU-hours.", "These runs were for 5 cuts of its faces together."]}}